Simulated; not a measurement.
{"formula": "Mn4(C2O4)(PO4)2·2H2O", "space_group": "P2_1/c", "property": "orbital make-up of the electronic states", "method": {"name": "r²SCAN+U+rVV10 (U = 1.7 eV on Mn), with Löwdin's projections of the states", "program": "our DFT code", "known_error": "In our tests on eleven compounds of Cr to Ni, VASP's U, which acts on other orbitals than our DFT code's, gave the d states 1 to 9 points more of the valence edge, in one made the lowest empty state another band's, and moved the d states' centre up by up to 0.4 eV and the anion's p down by up to 0.6 in the five where those were compared, while another choice of orbitals often changes a share by 10 to 60% of itself."}, "notes": ["Our DFT code projects the states on free atoms' orbitals, made orthogonal by Löwdin's method, and our own script averages over energy, so counts and shares are approximate.", "A shell's centre is the mean energy of the middle 80% of its filled states, over all its element's atoms, and its marks are the means around their 10% and 90% points. Its count includes its share of the bonds, so a formally empty shell has one too.", "What a shell has below the lowest energy that is counted, as in the 2s bands of N, O and F, is left out, so its count can be short.", "Energies are from the valence-band top, and states are counted down to −12 eV. A shell may have gaps between its marks, so its centre is a mean and needn't be a level. Weight in a distant band can pull a mark far out, and the centre too.", "The U lowers the filled states of the shell that it acts on and raises the empty ones, so these figures depend on its size.", "The shares of the highest filled and the lowest empty state are means over any states that are degenerate with them. Those within 0.3 eV can differ, since a flatter band nearby can outweigh that state.", "The rest of the states lies in shells that aren't named, such as most elements' outer s, or in no orbital, as between the atoms. Most metals' empty p shells aren't projected on, so their neighbours' counts and shares take in part of that weight.", "The remaining notes are on the crystal's structure and ground state.", "In our tests on oxides of divalent Mn or Ni, the gap in r²SCAN with a U was mostly too narrow, by up to 1.8 eV.", "r²SCAN+U+rVV10 can choose the wrong magnetic order, or give one to a crystal that really has none."], "values": {"filled_shells": {"Mn 3d": {"electrons_per_atom": 5.2, "centre_eV": -2.28, "lower_mark_eV": -5.1, "upper_mark_eV": -0.5}, "H 1s": {"electrons_per_atom": 0.4, "centre_eV": -8.29, "lower_mark_eV": -9.1, "upper_mark_eV": -5.3}, "C 2p": {"electrons_per_atom": 1.5, "centre_eV": -6.84, "lower_mark_eV": -8.6, "upper_mark_eV": -3.5}, "P 3p": {"electrons_per_atom": 1.0, "centre_eV": -6.36, "lower_mark_eV": -7.2, "upper_mark_eV": -3.4}, "O 2p": {"electrons_per_atom": 5.0, "centre_eV": -4.55, "lower_mark_eV": -8.2, "upper_mark_eV": -1.8}}, "shares_within_0.3_eV_of_the_valence_band_top_percent": {"Mn 3d": 55, "O 2p": 40, "the rest": 4}, "shares_within_0.3_eV_of_the_conduction_band_bottom_percent": {"O 2p": 47, "C 2p": 46, "Mn 3d": 3, "the rest": 5}, "shares_of_the_highest_filled_state_percent": {"Mn 3d": 54, "O 2p": 41, "the rest": 5}, "shares_of_the_lowest_empty_state_percent": {"O 2p": 47, "C 2p": 45, "Mn 3d": 2, "the rest": 6}}, "structure": {"cell": {"a": 10.164, "b": 6.499, "c": 10.058, "beta": 116.35}, "sites": [["Mn", "4e", 0.1154, 0.1473, 0.4726], ["Mn", "4e", 0.2357, 0.522, 0.7319], ["H", "4e", 0.2589, 0.0288, 0.7706], ["H", "4e", 0.3754, 0.1187, 0.7233], ["C", "4e", 0.4585, 0.0459, 0.5417], ["P", "4e", 0.1038, 0.6515, 0.3946], ["O", "4e", 0.0436, 0.0967, 0.2383], ["O", "4e", 0.0794, 0.673, 0.9857], ["O", "4e", 0.1595, 0.0341, 0.0026], ["O", "4e", 0.216, 0.7034, 0.3371], ["O", "4e", 0.2774, 0.1435, 0.7164], ["O", "4e", 0.3276, 0.0946, 0.4626], ["O", "4e", 0.473, 0.5645, 0.8199]], "relaxed_in": "r²SCAN+U+rVV10 (U = 1.7 eV on Mn)", "starting_structure": "a measured one from the Crystallography Open Database"}, "ground_state": {"method": "r²SCAN+U+rVV10", "program": "our DFT code", "energy_above_hull_meV_per_atom": 39, "magnetic_order": "antiferromagnetic"}, "run_times": {"this_property": ["Our DFT code, r²SCAN+U+rVV10 single point with density of states (52 atoms, 36 k-points, 324-point k-mesh for the density of states, spin-polarised): 8.6 min on 16 vCPUs (AMD EPYC)."]}}